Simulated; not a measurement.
{"material": "amorphous SiO₂/largely crystalline HfO₂ with an oxide layer of Mg", "family": "dipole layers between amorphous silica and largely crystalline hafnia", "design": {"dopant": "Mg", "codopant": null, "share": 50}, "added_cations_1e14_per_cm2": {"Mg": 7.26}, "method": "Learned potentials made this structure. NEP89 quenched the two films, and PET-MAD relaxed them, and then, with every mass set to 25 u, melted the middle of the stack at 5000 K, held it at 3200 K for 4.5 ps, cooled it to 1400 K in 9 ps and then to 100 K, and relaxed it. r²SCAN at 500 eV (PAW, Γ point, dipole correction) then relaxed it for up to 12 steps, towards 0.12 eV/Å. Atoms tagged 0 stayed where the potentials put them, and those tagged 2 moved as one body. A threshold shift is the vacuum step of a blank, which is the same stack with a layer of HfO₂, less this stack's.", "check_against_measurements": "This method missed its check: for six elements, differences between mean shifts were 0.32 V off, where 0.25 was allowed and predicting no change gives 0.44. That supports a large change's direction, and not its size. The other quantities are unchecked.", "limits": "There is no silicon channel, gate metal or fixed charge, and the layer was put at the interface by hand. The potentials have no explicit long-range electrostatics. PET-MAD's energies favour large dipoles more than r²SCAN's do, so it probably exaggerates differences between layers. The slab's free faces can set its gap.", "note": "This is one small glass. Its step scatters by about 0.8 V from glass to glass, so only the mean of many is a prediction. A state's shares are as the DFT code divides it among the atoms, and another division would give other shares.", "caution": "Some of these results are doubtful; see the notes after them.", "zero_of_the_shifts": "The blank only adds HfO₂ to HfO₂, which should shift nothing, yet its vacuum step lies 0.26 ± 0.05 V from that of the stack with no layer, for an unknown cause. So the zero of these shifts is unsure by about that much, and those from the blank were mostly more negative than the measured ones.", "threshold_shift_of_all_cells_V": {"mean": -0.404, "standard_error": 0.085, "cells": 128, "mean_from_the_stack_with_no_layer": -0.139}, "r2SCAN": {"vacuum_step_hafnia_less_silica_eV": -0.402, "slab_gap_eV": 4.11, "highest_filled_state_shares": {"O": 0.95, "Si": 0.0, "Hf": 0.05, "Mg": 0.0}, "lowest_empty_state_shares": {"O": 0.6, "Si": 0.36, "Hf": 0.01, "Mg": 0.03}, "threshold_shift_V": -1.597, "largest_force_left_eV_per_angstrom": 0.072, "dopants": {"Mg": {"effective_coordination_number": 4.11, "oxygen_bond_angstrom": 2.008, "share_of_its_oxygens_on_Si": 0.52, "share_of_its_oxygens_on_Hf": 0.68}}, "Si_O_Si_bridges": 40, "oxygens_on_one_Si": 15, "O_O_bonds": 0}, "HSE06_on_that_structure": {"vacuum_step_hafnia_less_silica_eV": -0.484, "slab_gap_eV": 5.16}, "structure_from_the_learned_potentials": {"cell_angstrom": [10.5, 10.5, 28.0], "elements": "O O O O Si O O Si O O O Si O O Si O O Si O O O O O O O O O O Si O Si O Si O O Si O Si O O O O Si O Si O O Si O O Si Si Si O O Si O O O O O Si Si O Si Si O Si Si Si O O O O O O O O O O O Hf Hf O Hf Hf O O O O O O O O O O O O O Hf O Hf O Hf O O O Hf O O O O Hf O O O O O Hf O Hf O Hf Hf Hf Hf Hf Hf Hf Hf O O O Hf Hf O O Hf O O O Hf O Hf O O O Mg O O Mg O Mg Mg O Mg O Mg Mg Mg", "tags": "1011110101001111001100110100100110001000100101010101011100000001010010011121111122212121112221212222221212111222111122121121111121221222222211121111111111111111", "positions_angstrom": [[1.294, 2.075, 9.915], [8.316, 8.392, 5.595], [6.052, 5.704, 13.477], [3.028, 3.173, 11.474], [4.285, 3.52, 10.558], [0.663, 3.47, 12.136], [6.318, 6.711, 5.416], [5.514, 4.019, 13.249], [1.421, 1.264, 5.67], [5.192, 0.021, 15.396], [6.534, 1.057, 6.095], [5.37, 5.598, 6.108], [4.103, 9.855, 10.381], [4.196, 4.796, 9.572], [1.627, 2.343, 11.503], [8.803, 2.5, 12.504], [9.181, 1.003, 5.736], [1.27, 0.757, 8.967], [10.07, 0.656, 14.549], [9.304, 5.167, 12.813], [0.269, 9.429, 5.871], [5.67, 9.144, 5.903], [10.02, 8.126, 11.833], [3.53, 7.403, 9.424], [2.613, 5.385, 7.711], [7.615, 7.255, 12.045], [7.86, 4.992, 8.272], [8.038, 2.604, 7.453], [6.165, 7.252, 12.704], [3.978, 0.631, 5.871], [2.709, 4.539, 6.327], [9.14, 6.384, 9.986], [6.346, 9.413, 15.085], [3.137, 3.019, 6.624], [5.168, 0.045, 8.168], [8.206, 8.943, 8.495], [1.283, 9.954, 9.821], [0.126, 0.5, 6.254], [1.202, 4.577, 5.734], [2.591, 0.856, 8.04], [4.516, 2.055, 9.747], [9.595, 8.329, 7.916], [6.825, 8.054, 6.177], [7.658, 10.257, 14.574], [2.78, 1.459, 6.539], [1.639, 0.997, 12.401], [8.992, 4.563, 5.933], [8.783, 7.62, 10.956], [10.44, 6.802, 5.942], [4.208, 4.072, 14.171], [10.389, 5.257, 6.415], [3.764, 8.236, 10.839], [3.793, 6.082, 8.552], [2.582, 8.254, 11.851], [9.34, 3.875, 10.316], [2.014, 8.493, 15.148], [3.939, 5.173, 5.439], [8.042, 10.459, 7.929], [7.034, 8.044, 7.806], [0.086, 0.824, 7.866], [4.993, 6.322, 7.508], [9.786, 8.22, 6.301], [7.77, 4.099, 6.922], [8.164, 8.863, 10.083], [9.235, 4.966, 9.142], [4.24, 0.537, 9.343], [6.305, 4.276, 6.264], [5.329, 0.082, 6.545], [9.585, 3.81, 11.959], [7.97, 1.132, 6.818], [10.423, 5.112, 8.05], [5.082, 7.532, 11.543], [7.075, 7.163, 18.513], [2.498, 10.066, 15.203], [5.699, 7.138, 22.53], [9.77, 7.166, 18.836], [7.096, 3.624, 18.59], [3.176, 7.343, 15.128], [4.563, 3.71, 18.901], [5.472, 3.804, 11.636], [8.462, 1.887, 20.768], [1.742, 8.884, 22.156], [4.328, 0.135, 21.057], [9.765, 5.414, 17.019], [9.575, 3.637, 21.057], [5.991, 5.387, 18.362], [5.74, 5.382, 20.574], [4.15, 8.857, 17.253], [1.806, 7.123, 18.869], [9.463, 9.024, 16.927], [8.141, 7.133, 22.582], [2.889, 0.134, 22.581], [3.213, 5.385, 20.768], [1.841, 3.539, 18.764], [0.448, 7.137, 22.528], [9.815, 1.903, 17.101], [5.699, 3.634, 22.532], [0.491, 8.883, 20.571], [2.889, 3.634, 22.584], [1.741, 5.384, 22.156], [8.14, 0.134, 22.58], [6.994, 8.884, 22.157], [6.511, 2.943, 13.934], [1.742, 1.882, 22.156], [4.595, 7.022, 18.928], [0.49, 5.385, 20.57], [7.031, 0.051, 18.502], [0.494, 8.858, 18.418], [5.941, 8.27, 13.945], [3.212, 1.886, 20.768], [8.464, 8.884, 20.767], [8.461, 5.386, 20.766], [3.158, 7.051, 17.406], [4.629, 2.083, 16.934], [2.149, 2.01, 16.64], [6.746, 8.584, 16.448], [8.14, 3.636, 22.584], [5.74, 1.876, 20.574], [8.524, 7.099, 17.011], [0.489, 1.876, 20.572], [3.216, 3.666, 17.348], [4.551, 0.287, 18.843], [6.992, 1.883, 22.158], [5.852, 8.866, 18.408], [3.461, 0.282, 16.974], [0.642, 5.368, 18.49], [0.744, 1.781, 18.425], [8.634, 3.618, 17.181], [4.327, 3.636, 21.06], [6.04, 1.836, 18.457], [2.889, 7.134, 22.582], [5.74, 8.882, 20.574], [1.847, 10.493, 18.216], [9.578, 0.136, 21.055], [6.992, 5.384, 22.158], [3.212, 8.885, 20.767], [0.449, 3.636, 22.526], [4.327, 7.136, 21.057], [5.7, 0.136, 22.53], [0.448, 0.135, 22.528], [8.938, 3.57, 15.139], [8.519, 1.832, 14.327], [9.834, 3.68, 18.931], [9.578, 7.135, 21.055], [7.284, 5.354, 16.613], [9.924, 0.112, 18.986], [0.757, 8.392, 14.15], [8.153, 5.282, 14.534], [7.302, 1.923, 16.578], [1.502, 8.223, 16.691], [5.707, 1.912, 15.364], [2.053, 5.305, 16.967], [4.383, 5.865, 14.895], [1.083, 9.42, 11.672], [4.548, 5.43, 16.846], [1.427, 0.978, 14.372], [8.853, 7.15, 14.925], [10.16, 6.905, 13.383], [9.485, 9.234, 14.891], [8.637, 0.314, 17.431]]}, "structure_after_r2SCAN": {"cell_angstrom": [10.5, 10.5, 28.0], "elements": "O O O O Si O O Si O O O Si O O Si O O Si O O O O O O O O O O Si O Si O Si O O Si O Si O O O O Si O Si O O Si O O Si Si Si O O Si O O O O O Si Si O Si Si O Si Si Si O O O O O O O O O O O Hf Hf O Hf Hf O O O O O O O O O O O O O Hf O Hf O Hf O O O Hf O O O O Hf O O O O O Hf O Hf O Hf Hf Hf Hf Hf Hf Hf Hf O O O Hf Hf O O Hf O O O Hf O Hf O O O Mg O O Mg O Mg Mg O Mg O Mg Mg Mg", "tags": "1011110101001111001100110100100110001000100101010101011100000001010010011121111122212121112221212222221212111222111122121121111121221222222211121111111111111111", "positions_angstrom": [[1.308, 2.091, 9.885], [8.316, 8.392, 5.595], [5.979, 5.712, 13.297], [3.03, 3.231, 11.409], [4.288, 3.516, 10.482], [0.674, 3.482, 12.101], [6.318, 6.711, 5.416], [5.528, 4.014, 13.103], [1.421, 1.264, 5.67], [5.219, 0.026, 15.164], [6.534, 1.057, 6.095], [5.37, 5.598, 6.108], [4.081, 9.872, 10.35], [4.216, 4.82, 9.544], [1.653, 2.367, 11.472], [8.811, 2.443, 12.37], [9.181, 1.003, 5.736], [1.27, 0.757, 8.967], [10.117, 0.626, 14.36], [9.289, 5.151, 12.668], [0.269, 9.429, 5.871], [5.67, 9.144, 5.903], [10.014, 8.13, 11.758], [3.472, 7.434, 9.346], [2.613, 5.385, 7.711], [7.601, 7.198, 11.939], [7.86, 4.992, 8.272], [8.038, 2.604, 7.453], [6.138, 7.244, 12.54], [3.978, 0.631, 5.871], [2.709, 4.539, 6.327], [9.153, 6.389, 9.943], [6.366, 9.421, 14.855], [3.137, 3.019, 6.624], [5.168, 0.045, 8.168], [8.206, 8.943, 8.495], [1.291, 9.966, 9.835], [0.126, 0.5, 6.254], [1.202, 4.577, 5.734], [2.591, 0.856, 8.04], [4.484, 2.066, 9.669], [9.595, 8.329, 7.916], [6.825, 8.054, 6.177], [7.677, 10.246, 14.334], [2.78, 1.459, 6.539], [1.706, 1.041, 12.376], [8.992, 4.563, 5.933], [8.78, 7.618, 10.905], [10.44, 6.802, 5.942], [4.207, 4.013, 14.01], [10.389, 5.257, 6.415], [3.736, 8.252, 10.76], [3.793, 6.082, 8.552], [2.585, 8.228, 11.803], [9.361, 3.831, 10.248], [2.045, 8.516, 14.885], [3.939, 5.173, 5.439], [8.042, 10.459, 7.929], [7.034, 8.044, 7.806], [0.086, 0.824, 7.866], [4.993, 6.322, 7.508], [9.786, 8.22, 6.301], [7.77, 4.099, 6.922], [8.146, 8.876, 10.073], [9.235, 4.966, 9.142], [4.191, 0.546, 9.3], [6.305, 4.276, 6.264], [5.329, 0.082, 6.545], [9.59, 3.766, 11.884], [7.97, 1.132, 6.818], [10.423, 5.112, 8.05], [5.084, 7.524, 11.361], [7.077, 7.155, 18.256], [2.542, 10.069, 14.94], [5.704, 7.142, 22.232], [9.784, 7.179, 18.548], [7.093, 3.617, 18.315], [3.175, 7.343, 14.858], [4.55, 3.724, 18.591], [5.513, 3.765, 11.505], [8.466, 1.891, 20.47], [1.746, 8.888, 21.858], [4.333, 0.139, 20.759], [9.771, 5.425, 16.754], [9.58, 3.641, 20.759], [5.986, 5.383, 18.083], [5.744, 5.385, 20.276], [4.167, 8.855, 16.972], [1.816, 7.125, 18.587], [9.477, 9.022, 16.659], [8.146, 7.137, 22.284], [2.894, 0.138, 22.283], [3.217, 5.389, 20.47], [1.852, 3.518, 18.414], [0.453, 7.14, 22.23], [9.81, 1.898, 16.8], [5.704, 3.638, 22.234], [0.496, 8.887, 20.273], [2.894, 3.638, 22.286], [1.746, 5.388, 21.858], [8.145, 0.138, 22.282], [6.998, 8.887, 21.859], [6.575, 3.005, 13.78], [1.746, 1.886, 21.858], [4.599, 7.022, 18.637], [0.494, 5.389, 20.272], [7.033, 0.056, 18.224], [0.509, 8.872, 18.132], [5.915, 8.289, 13.742], [3.217, 1.89, 20.47], [8.468, 8.888, 20.469], [8.466, 5.39, 20.468], [3.165, 7.056, 17.134], [4.629, 2.078, 16.665], [2.149, 2.015, 16.222], [6.773, 8.587, 16.205], [8.145, 3.64, 22.286], [5.744, 1.88, 20.276], [8.531, 7.115, 16.771], [0.494, 1.88, 20.274], [3.223, 3.669, 17.01], [4.557, 0.281, 18.556], [6.997, 1.887, 21.86], [5.859, 8.862, 18.135], [3.492, 0.272, 16.692], [0.662, 5.376, 18.194], [0.732, 1.784, 18.13], [8.644, 3.636, 16.933], [4.331, 3.64, 20.762], [6.043, 1.834, 18.185], [2.894, 7.138, 22.284], [5.745, 8.886, 20.276], [1.847, 10.529, 17.905], [9.583, 0.139, 20.757], [6.997, 5.388, 21.86], [3.217, 8.888, 20.469], [0.454, 3.64, 22.228], [4.332, 7.14, 20.759], [5.704, 0.14, 22.232], [0.453, 0.139, 22.23], [9.0, 3.588, 14.917], [8.569, 1.802, 14.215], [9.854, 3.67, 18.637], [9.582, 7.139, 20.757], [7.288, 5.349, 16.347], [9.928, 0.122, 18.691], [0.774, 8.412, 13.915], [8.142, 5.276, 14.351], [7.326, 1.909, 16.29], [1.525, 8.246, 16.424], [5.717, 1.906, 15.109], [2.054, 5.322, 16.664], [4.334, 5.85, 14.642], [1.095, 9.431, 11.721], [4.55, 5.435, 16.562], [1.46, 1.135, 14.377], [8.863, 7.147, 14.699], [10.215, 6.848, 13.249], [9.505, 9.22, 14.626], [8.638, 0.296, 17.157]]}, "notes_on_the_results": {"known_limit": "The melt's height was fixed by an assumed volume for each oxide, mostly near its crystal's, so the added thickness largely repeats that input, and says little about which volumes suit a glass. Also, the blank's own HfO₂ opens about two Si–O–Si bridges a cell, and leaves about four more oxygens on one Si, so a gain in bridges against the blank needn't mean that a layer makes any. "}, "run_times": ["melt and quench of 2 cells with the learned potential PET-MAD, 64 runs (160 atoms): 1,959 to 4,689 s each on 4 vCPUs (AMD EPYC, Intel Xeon).", "r²SCAN relaxation, 128 runs (160 atoms): 95 to 532 s each on 16 vCPUs (AMD EPYC, Intel Xeon).", "HSE06 single point, 4 runs (160 atoms): 400 to 609 s each on 16 vCPUs (AMD EPYC, Intel Xeon)."]}